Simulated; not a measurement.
{"formula": "HfNiPt6", "space_group": "P4/mmm", "property": "electric field gradients and quadrupole couplings", "method": {"name": "r²SCAN", "program": "our DFT code", "known_error": "These runs use our DFT code's usual PAW data, as the ground state did."}, "notes": ["The gradients are for atoms at rest. Vzz is the tensor's principal value of largest size. A coupling is the size of eQVzz/h, for the isotope's tabulated quadrupole moment Q (Stone, IAEA, INDC(NDS)-0833, 2021). A site's number counts its element's sites in the structure's order.", "Spin–orbit coupling is left out, which can move the gradients at and beside Hf and Pt. In our tests it moved some heavy elements' by next to nothing, and Bi's in Bi₂Se₃ by over half.", "The gradients are those of the magnetic state, whose order, uneven filling of the orbitals or slight distortion can give a site a gradient or an asymmetry that the structure's symmetry forbids. Where it makes a site's atoms differ, the largest is given. An NQR line leaves out the hyperfine field of that order, which would split it.", "The remaining notes are on the crystal's structure and ground state.", "A non-collinear magnetic order, of which none was calculated, may be lower.", "r²SCAN can give a metal moments that are too large, or that the real one lacks, and can choose the wrong order."], "caution": "Some of these results are doubtful; see the notes after them.", "values": {"sites": {"Hf": {"Vzz_1e21_V_per_m2": -4.24, "asymmetry": 0.0, "isotope": "177Hf", "quadrupole_coupling_size_MHz": 346, "highest_NQR_line_MHz": 74.1}, "Ni": {"Vzz_1e21_V_per_m2": -8.79, "asymmetry": 0.0, "isotope": "61Ni", "quadrupole_coupling_size_MHz": 34.4, "highest_NQR_line_MHz": 17.2}, "Pt1": {"Vzz_1e21_V_per_m2": 10.5, "asymmetry": 0.39, "Vzz_axis": "at right angles to c (towards a neighbouring Hf)"}, "Pt2": {"Vzz_1e21_V_per_m2": -4.47, "asymmetry": 0.1, "Vzz_axis": "at right angles to c"}}}, "structure": {"cell": {"a": 5.575, "c": 3.93}, "sites": [["Hf", "1a", 0, 0, 0], ["Ni", "1c", 0.5, 0.5, 0], ["Pt", "2f", 0, 0.5, 0], ["Pt", "4k", 0.2535, 0.2535, 0.5]], "relaxed_in": "r²SCAN", "starting_structure": "a calculated one from the Alexandria database"}, "ground_state": {"method": "r²SCAN", "program": "our DFT code", "energy_above_hull_meV_per_atom": 16, "magnetic_order": "antiferromagnetic"}, "notes_on_the_results": {"notes": ["At Pt1, a coarser mesh of k-points changes the gradient by 5%.", "At Pt2, a coarser mesh of k-points changes the gradient by 8%.", "By Löwdin's projections in our DFT code, Pt1's d orbitals hold 8.97 electrons, and dxy + dx²−y² − (dxz + dyz)/2 − dz² is +0.02, with z along the axis of Vzz; Pt2's d orbitals hold 8.97 electrons, and dxy + dx²−y² − (dxz + dyz)/2 − dz² is +0.06, with z along the axis of Vzz. These counts move charge from anions to cations, so they compare only between sites with like neighbours, and to about 0.03 electron. A positive imbalance makes Vzz more positive, but uneven p orbitals, which aren't counted, often outweigh it.", "The gradient at Pt1 and Pt2 is what is left of large parts that cancel.", "The gradient at Ni is less sure than the known error says. In our repeats of gradients over 0.3 × 10²¹ V/m² that passed our other checks, our DFT code's and VASP's sizes differed by over a quarter at 17 of 48 sites of Ni, against 4% of the sites of most other elements.", "At Hf and Ni, a coarser mesh of k-points may change the gradient by up to a quarter, or by 0.04 × 10²¹ V/m² where it is small.", "We haven't compared a gradient at Pt1 and Pt2 with measurement, so the known error doesn't cover it."]}, "run_times": {"this_property": ["Our DFT code, r²SCAN single point with electric field gradients (16 atoms, 704 k-points, spin-polarised): 95 s on 16 vCPUs (Intel Xeon).", "Our DFT code, r²SCAN single point with electric field gradients on a coarser k-mesh as a check, 3 runs (16 atoms, 350 k-points, spin-polarised): 2.4 to 9.4 min each on 4 vCPUs (Intel Xeon), summing to 20 min.", "Our DFT code, r²SCAN search for the lowest filling of the orbitals with electric field gradients on a coarser k-mesh as a check (16 atoms, 350 k-points, spin-polarised): 10 min on 4 vCPUs (Intel Xeon).", "Our DFT code, r²SCAN single point (16 atoms, 512 k-points, spin-polarised): 65 s on 16 vCPUs (AMD EPYC).", "Together these used 2.7 vCPU-hours."]}}